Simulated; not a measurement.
{"formula": "Zn2TeO5", "space_group": "C2/c", "property": "lattice thermal conductivity", "of": {"temperature_K": 600}, "method": {"name": "the phonons' Boltzmann equation with three-phonon, four-phonon and isotope scattering, and wave-like tunnelling between branches, on forces from r²SCAN", "program": "The DFT code, phono3py 4.13 and FourPhonon 1.3, with our own scripts for the force constants", "known_error": "In our test of r²SCAN near 300 K on 7 crystals with such strongly damped phonons, it was typically a factor of 1.4 from the measured value, and mostly too low."}, "notes": ["The crystal is taken as perfectly ordered, and any mixing of its elements on one kind of site, as in a solid solution, would usually lower the conductivity, and greatly if their masses differ widely.", "The conductivity is a mean over directions, for the perfect lattice as it is at 0 K, whether or not that survives to this temperature.", "The force constants were fitted to the forces in 86 randomly displaced supercells, with Born charges found by perturbation theory with r²SCAN.", "The strongest bonds set the cubic forces' share, which says little of a loosely held atom.", "The carriers' medians are weighted by the heat that each mode carries, and that of the free path needn't be the product of the other two. These medians follow whichever modes still carry the heat, so more scattering can raise them.", "Branches are counted from the lowest at each wavevector.", "The phonons' mesh has 450 wavevectors, and a listed mode's share of the heat is that of all its equivalent wavevectors together. The modes nearest Γ also stand for the longer waves that the mesh misses, so their shares, and those of the lowest frequencies, depend on the mesh. The four-phonon rates are sampled at random, so the lifetime and share of a mode that is scattered mostly that way can be far off.", "Tunnelling between branches is in the conductivity, and is left out of the shares of the heat and of the medians.", "Wavevectors q are in the reciprocal axes of the conventional cell.", "The values leave out spin–orbit coupling.", "The remaining notes are on the crystal's structure and ground state.", "The gap of an oxide of Zn, Cd, In or tetravalent Sn in r²SCAN is often half the real one."], "caution": "Some of these results are doubtful; see the notes after them.", "values": {"conductivity_W_per_m_K": 2.0, "conductivity_by_axis_W_per_m_K": {"a": 1.9, "b": 1.6, "c": 2.4}, "isotopically_pure_conductivity_W_per_m_K": 2.0, "conductivity_in_100_nm_grains_W_per_m_K": 1.8, "conductivity_by_axis_within_one_100_nm_grain_W_per_m_K": {"a": 1.7, "b": 1.5, "c": 2.2}, "frequency_below_which_heat_is_carried_in_100_nm_grains_cm-1": {"50%": 71, "90%": 415}, "percent_of_heat_by_the_lowest_three_branches_in_100_nm_grains": 62, "lattice_thermal_diffusivity_mm2_per_s": 0.57, "isochoric_heat_capacity_MJ_per_m3_K": 3.43, "heat_carriers": {"median_free_path_nm": 4.9, "median_speed_km_per_s": 2.6, "median_lifetime_ps": 1.7, "percent_of_heat_capacity_that_carries_half_the_heat": 1.1}, "frequency_below_which_heat_is_carried_cm-1": {"50%": 66, "90%": 385}, "percent_of_heat_by_frequency_cm-1": {"0 to 100": 68, "100 to 200": 13, "200 to 300": 6, "300 to 400": 3, "400 to 500": 4, "500 to 600": 1, "over 600": 4}, "percent_of_heat_by_branch": {"1": 18, "2": 28, "3": 20, "4": 2, "5": 1, "6": 1, "7 to 48": 29}, "modes_that_carry_the_most_heat": [{"branch": 3, "at": "q = (1/5, 0, 0)", "equivalent_wavevectors": 2, "frequency_cm-1": 43, "speed_km_per_s": 6.1, "lifetime_ps": 9.9, "percent_of_heat": 4.5}, {"branch": 3, "at": "q = (1/5, 1/9, 0)", "equivalent_wavevectors": 4, "frequency_cm-1": 60, "speed_km_per_s": 5.6, "lifetime_ps": 3.9, "percent_of_heat": 2.8}, {"branch": 1, "at": "q = (1/5, 0, 0)", "equivalent_wavevectors": 2, "frequency_cm-1": 17, "speed_km_per_s": 2.4, "lifetime_ps": 37, "percent_of_heat": 2.7}, {"branch": 2, "at": "q = (0, 0, 1/5)", "equivalent_wavevectors": 2, "frequency_cm-1": 33, "speed_km_per_s": 3.7, "lifetime_ps": 10, "percent_of_heat": 2.4}, {"branch": 2, "at": "q = (1/5, 0, −1/5)", "equivalent_wavevectors": 2, "frequency_cm-1": 26, "speed_km_per_s": 2.9, "lifetime_ps": 15, "percent_of_heat": 2.1}, {"branch": 2, "at": "q = (1/5, 0, 0)", "equivalent_wavevectors": 2, "frequency_cm-1": 21, "speed_km_per_s": 3.0, "lifetime_ps": 19, "percent_of_heat": 2.1}, {"branch": 3, "at": "q = (1/5, 0, −1/5)", "equivalent_wavevectors": 2, "frequency_cm-1": 61, "speed_km_per_s": 5.8, "lifetime_ps": 3.6, "percent_of_heat": 2.1}, {"branch": 3, "at": "q = (0, 0, 1/5)", "equivalent_wavevectors": 2, "frequency_cm-1": 64, "speed_km_per_s": 5.8, "lifetime_ps": 3.5, "percent_of_heat": 2.0}], "heat_capacity_weighted_anharmonic_linewidth_percent_of_frequency": 6.7, "cubic_forces_at_classical_thermal_displacements_percent_of_harmonic": 20, "four_phonon_percent_of_heat_carrying_phonons_scattering": 25, "tunnelling_percent_of_conductivity": 35}, "structure": {"cell": {"a": 10.284, "b": 5.198, "c": 7.172, "beta": 111.28}, "sites": [["Zn", "8f", 0.1408, 0.4835, 0.2378], ["Te", "4a", 0, 0, 0], ["O", "4e", 0, 0.8287, 0.25], ["O", "8f", 0.0823, 0.3157, 0.4611], ["O", "8f", 0.178, 0.1466, 0.1374]], "relaxed_in": "r²SCAN", "starting_structure": "a calculated one from the Alexandria database"}, "ground_state": {"method": "r²SCAN", "program": "dft", "energy_above_hull_meV_per_atom": 20, "magnetic_order": "none"}, "notes_on_the_results": {"notes": ["The conductivity would be 23% higher without four-phonon scattering, and unchanged in the relaxation-time approximation.", "Our own correction for the longest sound waves, which phono3py's mesh samples poorly, gives 9% of the conductivity.", "The grains' walls are taken to scatter every phonon. The conductivity in grains includes 0.69 W/(m K) of tunnelling, which was calculated again with the walls' scattering added to the modes' widths. The values by axis within one grain include tunnelling.", "Tunnelling isn't calculated again for the mean values without four-phonon scattering and with one isotope of each element, but is held at 0.69 W/(m K).", "By the fitted force constants, the lowest optical mode at Γ is 90 cm⁻¹, moving the atoms mostly along c, with 91% of its kinetic energy on Zn; and the lowest mode of the waves that double the cell, at the zone-boundary point q = (1, 0, 0), is 52 cm⁻¹, moving the atoms mostly along c, with 58% of its kinetic energy on Zn, 28% on Te and 14% on O. A mode can be low because its atoms are heavy, so these shares needn't show which atom is held most loosely.", "At 600 K its phonons are strongly damped. Heat then also shifts their frequencies, which is left out, and can change the value by a third or more.", "A separate calculation of its harmonic spectrum, by frozen waves, found no imaginary mode at its own wavevectors."]}, "run_times": {"this_property": ["Drawing of randomly displaced supercells: 2 s on 4 vCPUs (AMD EPYC).", "r²SCAN single point, 90 runs: from 5 s (48 atoms, 12 k-points) to 42 s (80 atoms, 3×3×3 k-mesh) on 16 vCPUs (AMD EPYC), summing to 20 min.", "r²SCAN DFPT permittivity and Born charges with their ground state (16 atoms, 100 k-points, further k-points of its own for the field's response): 40 s on 16 vCPUs (AMD EPYC).", "phono3py and FourPhonon, phonon Boltzmann transport with three-phonon scattering and randomly sampled four-phonon processes, after a fit of force constants to given forces (16 atoms, 450 three-phonon q-points): 6.5 min on 16 vCPUs (AMD EPYC).", "Together these used 7.2 vCPU-hours."]}}